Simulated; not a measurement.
{"formula": "Ba3V2O8", "space_group": "R-3m", "property": "an insulator's quasiparticle gap, as photoemission measures it", "method": {"name": "G₀W₀, starting from the crystal as relaxed in r²SCAN", "program": "dft", "settings": {"start": "PBE"}, "as_run": ["G₀W₀ from PBE, by the DFT code, on the structure that r²SCAN relaxed in the DFT code, with the screening's full dependence on frequency and without spin–orbit coupling or phonons."], "by_quantity": ["band gap, least direct gap: G₀W₀ from PBE"], "in_general": "One step of many-body perturbation theory corrects a starting functional's band edges for screened exchange and correlation. Excitons, phonons and spin–orbit coupling, which usually lower absorption edges, are left out. Started from r²SCAN it averaged 0.1 eV above 24 simple solids' measured gaps, and started from HSE06 0.3, scattering by 0.2. Those tests extrapolated the basis, where this calculation takes the DFT code's correction for it, and their errors needn't hold where compact d or f levels form a band edge. The DFT code calculates the quasiparticle levels. Our own scripts extrapolate them in k-points, apply the DFT code's correction for the incomplete basis, interpolate the corrections onto the crystal's denser bands, and for heavy atoms may estimate spin–orbit coupling from its effect in r²SCAN.", "caveats": ["One step of GW depends on its start. From PBE it usually leaves gaps too narrow, most with shallow filled d levels, or where it more than doubles PBE's gap."]}, "notes": ["G₀W₀ from PBE, by the DFT code, on the structure that r²SCAN relaxed in the DFT code, with the screening's full dependence on frequency and without spin–orbit coupling or phonons."], "caution": "Some of these results are doubtful; see the notes after them.", "structure": {"cell": {"a": 5.79, "c": 21.344}, "sites": [["Ba", "3a", 0, 0, 0], ["Ba", "6c", 0, 0, 0.2051], ["V", "6c", 0, 0, 0.4072], ["O", "6c", 0, 0, 0.3276], ["O", "18h", 0.161, 0.839, 0.5657]], "relaxed_in": "r²SCAN", "starting_structure": "a measured one from the Crystallography Open Database"}, "values": {"band_gap_by_G₀W₀_from_PBE_in_eV": 5.88, "least_direct_gap_by_G₀W₀_from_PBE_in_eV": 6.07, "excess_of_the_least_direct_gap_over_the_band_gap_by_G₀W₀_from_PBE_in_eV": 0.19}, "notes_on_the_results": {"notes": ["Band gap by G₀W₀: 5.88 eV, indirect, from the zone-boundary point k = (0, 0, 1.5) to the zone-boundary point k = (0.5, 0, 0.5). The least direct gap is 6.07 eV, at the zone-boundary point k = (0.5, 0, 0.5). Here k is in the reciprocal axes of the conventional cell.", "In PBE, G₀W₀'s two edge states lie 3.80 eV apart. With bare exact exchange in place of PBE's exchange and correlation they would lie 16.4 eV apart, so screening takes back 10.5 eV. The quasiparticles' weights Z are 0.74 at the top and 0.75 at the bottom.", "Convergence: 32 k-points, with the screening and the empty bands cut off at 100 eV, give an unconverged 6.20 eV between the final edge states. Extrapolating the mesh, from 16 and 32 points, changes that by 0.00 eV. The DFT code's own correction for the incomplete basis, taken from two further runs on that finer mesh, one without it and one with it and with the program's own choice of bands and screening cutoff, changes those states' separation by −0.31 eV. The numerical error is about ±0.25 eV, mostly from the basis. That error's share from the basis isn't measured for this crystal, but is taken as 40% of the correction, and at least 0.25 eV.", "The compact d levels of V converge very slowly with the basis in GW, so where they form a band edge, the gap rests on the DFT code's correction for that basis, and may be off by a few tenths of an eV. But its accuracy isn't established for V, where the error may be larger. Spin–orbit coupling changes r²SCAN's gap by under 0.02 eV."], "on_the_method": {"caveats": ["The compact d levels of V converge very slowly with the basis in GW, so where they form a band edge, the gap rests on the DFT code's correction for that basis, and may be off by a few tenths of an eV. But its accuracy isn't established for V, where the error may be larger.", "The numerical error is about ±0.25 eV, mostly from the basis. That error's share from the basis isn't measured for this crystal, but is taken as 40% of the correction, and at least 0.25 eV."], "uncertainty_of_the_calculation": {"band gap": "0.25 eV"}}}, "run_times": {"this_calculation": ["G₀W₀@PBE quasiparticle energies with their ground state, 2 runs (13 atoms, 521 bands, 100 eV screening cutoff): 2.0 min (16 k-points) and 7.0 min (32 k-points) on 4 vCPUs (AMD EPYC).", "G₀W₀@PBE quasiparticle energies without the basis correction, with their ground state (13 atoms, 32 k-points, 521 bands, 100 eV screening cutoff): 1.8 min on 4 vCPUs (Intel Xeon).", "G₀W₀@PBE quasiparticle energies with the basis correction, with their ground state (13 atoms, 32 k-points, 340 bands, 100 eV screening cutoff): 2.0 min on 4 vCPUs (Intel Xeon).", "r²SCAN single point with band energies (13 atoms, 4×4×4 k-mesh, bands at 4 k-points): 6 s on 4 vCPUs (AMD EPYC).", "r²SCAN+SOC single point with band energies (13 atoms, 4×4×4 k-mesh, with a search for the band edges over many further k-points): 6 s on 16 vCPUs (AMD EPYC).", "Together these used 53 vCPU-minutes."]}}